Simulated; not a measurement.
{"formula": "Ca8Ir2Ga", "space_group": "C2/m", "property": "orbital make-up of the electronic states", "method": {"name": "r²SCAN, with Löwdin's projections of the states", "program": "our DFT code", "known_error": "In our tests on 61 crystals, our DFT code and VASP agreed within 0.05 eV on a centre and 1 point on a share nine times in ten, but another choice of orbitals often changes a share by 10 to 60% of itself, and typically moves a centre by 0.1 eV, or by 0.3 for an early metal's d and 0.7 for a metal's p."}, "notes": ["Our DFT code projects the states on free atoms' orbitals, made orthogonal by Löwdin's method, and our own script averages over energy, so counts and shares are approximate.", "A shell's centre is the mean energy of the middle 80% of its filled states, over all its element's atoms, and its marks are the means around their 10% and 90% points. Its count includes its share of the bonds, so a formally empty shell has one too.", "Energies are from the Fermi level, and states are counted down to −12 eV, or −17 for Ga 4s and Ga 4p. A shell may have gaps between its marks, so its centre is a mean and needn't be a level. Weight in a distant band can pull a mark far out, and the centre too.", "Densities of states are of both spins, and are converged to about 5%, except beside narrow peaks and in dips. Those at the Fermi level are averaged over about 0.1 eV, so beside a steep edge they take in its tail.", "The rest of the states lies in shells that aren't named, such as most elements' outer s, or in no orbital, as between the atoms. Most metals' empty p shells aren't projected on, so their neighbours' counts and shares take in part of that weight.", "The empty d shell of Ca is projected on for the shares, and not for the counts.", "The d shell of Ca is wide enough to take in part of the neighbours' states, so its weight at the Fermi level can be too high.", "These states are calculated without spin–orbit coupling, which would split Ir 5d."], "structure": {"cell": {"a": 8.971, "b": 13.136, "c": 5.627, "beta": 103.52}, "sites": [["Ca", "4g", 0, 0.2427, 0], ["Ca", "4i", 0.3768, 0, 0.2044], ["Ca", "8j", 0.1936, 0.135, 0.581], ["Ir", "4h", 0, 0.3164, 0.5], ["Ga", "2a", 0, 0, 0]], "relaxed_in": "r²SCAN", "starting_structure": "a calculated one from the Alexandria database"}, "values": {"filled_shells": {"Ir 5d": {"electrons_per_atom": 8.9, "centre_eV": -1.98, "lower_mark_eV": -2.3, "upper_mark_eV": -1.6}, "Ga 4s": {"electrons_per_atom": 1.7, "centre_eV": -5.66, "lower_mark_eV": -6.0, "upper_mark_eV": -2.9}, "Ga 4p": {"electrons_per_atom": 3.4, "centre_eV": -1.12, "lower_mark_eV": -2.3, "upper_mark_eV": -0.2}}, "states_at_the_fermi_level_per_eV_per_atom": 0.82, "mean_states_per_eV_per_atom_in_ranges_from_the_fermi_level": {"−1.5 to 0 eV": 0.53, "−0.3 to 0 eV": 0.63, "0 to 0.3 eV": 0.69, "0 to 1.5 eV": 0.7}, "shares_at_the_fermi_level_percent": {"Ca 3d": 49, "Ga 4p": 18, "Ir 5d": 5, "the rest": 28}, "states_at_the_fermi_level_per_eV_per_atom_of_its_element": {"Ca 3d": 0.55, "Ir 5d": 0.24, "Ga 4s": 0.023, "Ga 4p": 1.64}}, "ground_state": {"method": "r²SCAN", "program": "our DFT code", "energy_above_hull_meV_per_atom": 69, "magnetic_order": "none", "kind_of_order_is_decided_in_this_method": false}, "notes_on_the_results": {"notes": ["Within 1.5 eV of the Fermi level the density of states, per eV and atom and averaged over about 0.1 eV, is highest (1.13) at +1.30 eV. Within 1.5 eV of the Fermi level it is lowest (0.36) at −0.95 eV.", "The remaining notes are on the crystal's structure and ground state.", "The crystal's relaxation began in space group Cm with 11 atoms in the primitive cell, and ended within 0.03 Å of the higher symmetry of space group C2/m."]}, "run_times": {"this_property": ["Our DFT code, r²SCAN single point with density of states, 2 runs (11 atoms, 175 k-points, 972-point k-mesh for the density of states): 58 to 75 s each on 16 vCPUs (AMD EPYC).", "Of these, the runs added for the analysis of the shells (methods run: r²SCAN) used 20 vCPU-minutes.", "Of these, the runs added for the analysis of the Fermi level (methods run: r²SCAN) used 15 vCPU-minutes.", "A calculation may also rest on runs that weren't added for it."]}}